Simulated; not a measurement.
{"formula": "SrTiO3", "space_group": "R-3c", "property": "point defect", "of": {"defect": "Nb on Ti's site"}, "method": {"name": "DD-RSH-CAM supercell at one k-point, with the atoms held where r²SCAN left them after a search in PBEsol, and corrected for its size", "program": "VASP 6.6.1, with our DFT code for the band gap and the permittivities, and pydefect 0.10.1 for the correction", "known_error": "Seventeen donors' levels were 0.19 eV from measured ones on average, but the six deeper than 0.1 eV were 0.4 off and the worst 1.7."}, "notes": ["The remaining notes are on the crystal's structure and ground state.", "The gap in r²SCAN is typically 20 to 30% too narrow, by our tests."], "caution": "Some of these results are doubtful; see the notes after them.", "structure": {"cell": {"a": 5.526, "c": 13.518}, "sites": [["Sr", "6a", 0, 0, 0.25], ["Ti", "6b", 0, 0, 0], ["O", "18e", 0.4815, 0, 0.25]], "relaxed_in": "r²SCAN", "starting_structure": "a calculated one from the Open Quantum Materials Database"}, "values": {"stable_charges": null, "transition_levels": null}, "ground_state": {"method": "r²SCAN", "program": "our DFT code", "energy_above_hull_meV_per_atom": 0, "magnetic_order": "none"}, "notes_on_the_results": {"notes": ["By its imaginary polar vibration the perfect crystal would distort at 0 K, and these numbers are for the undistorted form.", "Charges from +1 to −1 were calculated, in a supercell of 60 atoms whose images lie 9.6 Å apart. There, at one mean-value k-point, away from Γ, VASP relaxed seven defect structures with PBEsol, and then, with r²SCAN, the best at each charge that the defect held. A relaxation stops, often at its first step in the second functional, once it is predicted to gain under 4 meV more in the first or 8 meV in the second, and that gain is counted. One that runs out of steps may have up to 50 meV left. The size correction (after Kumagai and Oba) uses a static permittivity taken as over 200. In our DFT code's perturbation theory with r²SCAN a polar vibration is imaginary, at 92i cm⁻¹, so the crystal has no static permittivity of its own, and that vibration is taken as real and very soft.", "VASP then ran DD-RSH-CAM on two of the defect's structures and on the perfect cell, with the atoms held. Those are the states that were stable in r²SCAN or might become so, with any other spin that lay lowest in PBEsol but that neither of the two could hold, and the hybrid hasn't tested any other charge. The valence-band top is the perfect cell's highest level, moved by r²SCAN's step from its k-point to the true top, and the gap of 4.3 eV is DD-RSH-CAM's by our DFT code. DD-RSH-CAM's share of exact exchange falls from 100% at short range to 18% at long range, which is the inverse of the crystal's electronic permittivity, and is half way between at 0.3 Å. Where a band edge is made of d levels whose shell isn't full, DD-RSH-CAM's gap can be far too wide: by 1 to 3 eV in the monoxides from MnO to NiO (Liu et al., 2020, J. Phys.: Condens. Matter 32, 015502). In our tests it is 0.7 eV too wide in TiO₂, whose shell is empty, and in LiCoO₂, whose cobalt has no moment, it is 6.5 eV where HSE06 gives 4.2.", "Its levels in DD-RSH-CAM aren't settled, since at a charge of 0 a carrier has a wide orbital, which in so small a cell gains up to 0.4 eV too much by exchange with itself.", "Counting from the valence-band top, the study from r²SCAN's energies, in HSE06's gap of 3.4 eV, has (+1/0) shallow, under 0.01 eV from the conduction-band bottom by a hydrogen-like model.", "These further numbers aren't settled. By DD-RSH-CAM's own states, at +1 and 0, (+1/0) lies 0.15 eV below the conduction-band bottom. The energy of so spread an electron depends on the cell. At its one k-point, the perfect crystal's lowest empty level lies 0.35 eV above the conduction-band bottom, and the electron gains up to 0.36 eV by exchange with itself."]}, "run_times": {"this_property": ["Our DFT code, r²SCAN DFPT permittivity and Born charges with their ground state (10 atoms, 5×5×5 k-mesh, further k-points of its own for the field's response): 7 s on 16 vCPUs (AMD EPYC).", "Our DFT code, RPA@r²SCAN dielectric matrix at one q-point with its ground state (10 atoms, 4 k-points, 1,070 empty bands, 150 eV screening cutoff): 10 s on 16 vCPUs (AMD EPYC).", "Our DFT code, DD-RSH-CAM single point (10 atoms, 4×4×4 k-mesh): 10 s on 16 vCPUs (AMD EPYC).", "Our DFT code, r²SCAN single point, 2 runs (10 atoms): 6 s (4×4×4 k-mesh) and 6 s (7×7×7 k-mesh) on 4 vCPUs (AMD EPYC).", "Our DFT code, HSE06 single point (10 atoms, 4×4×4 k-mesh): 10 s on 16 vCPUs (AMD EPYC).", "Our DFT code, r²SCAN single point with band energies (10 atoms, 243 k-points, bands at 4 k-points): 7 s on 4 vCPUs (AMD EPYC).", "Our DFT code, r²SCAN DFPT Γ-point phonons, permittivity and Born charges with their ground state (10 atoms, 5×5×5 k-mesh, further k-points of its own for the field's response): 19 s on 16 vCPUs (AMD EPYC).", "pydefect, finite-size charge corrections, 9 runs: 2 to 4 s each on 4 vCPUs, summing to 27 s.", "Its runs, timed or not, include those on the perfect crystal, and the semilocal search for the defect's structures."]}}